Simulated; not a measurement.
{"formula": "La2NBr2F", "space_group": "Ibam", "property": "point defect", "of": {"defect": "F vacancy"}, "method": {"name": "r²SCAN supercell at one k-point, searched from several starting structures in PBEsol, corrected for its size, and set against HSE06's band edges", "program": "VASP 6.6.1, with our DFT code for the band edges and the permittivity, and pydefect 0.10.1 for the correction", "known_error": "Seven anion vacancies' levels were 0.6 eV from measured ones on average; formation energies were 0.5 eV off for Schottky and Frenkel pairs, nearly all in halides, and a like calculation of neutral oxygen vacancies was 0.8 eV off."}, "notes": ["Charges from +1 to −1 were calculated, in a supercell of 60 atoms whose images lie 12.0 Å apart. There, at one mean-value k-point, away from Γ, VASP relaxed five defect structures with PBEsol, and then, with r²SCAN, the best at each charge that the defect held. A relaxation stops, often at its first step in the second functional, once it is predicted to gain under 4 meV more in the first or 8 meV in the second, and that gain is counted. One that runs out of steps may have up to 50 meV left. The size correction (after Kumagai and Oba) uses a static permittivity of 12.2 to 18.1 by axis.", "The remaining notes are on the crystal's structure and ground state.", "The gap of a halide in r²SCAN is typically 25 to 35% too narrow, by our tests."], "caution": "Some of these results are doubtful; see the notes after them.", "structure": {"cell": {"a": 6.016, "b": 14.862, "c": 5.983}, "sites": [["La", "8j", 0.2154, 0.0838, 0], ["N", "4a", 0, 0, 0.25], ["Br", "8j", 0.2323, 0.3193, 0], ["F", "4b", 0.5, 0, 0.25]], "relaxed_in": "r²SCAN", "starting_structure": "a calculated one, made by putting other elements into a structure from the Materials Project or the Crystallography Open Database and relaxing it with the learned potential PET-OMat"}, "values": {"host_band_gap_eV": 3.76, "stable_charges": [1, 0, -1], "transition_levels": [{"charges": "+1/0", "above_valence_band_eV": 2.31, "below_conduction_band_eV": 1.45}, {"charges": "0/-1", "above_valence_band_eV": 3.3, "below_conduction_band_eV": 0.46}], "formation_energy_with_fermi_level_at_valence_band_top_eV": {"+1": -2.26, "0": 0.05, "-1": 3.36}, "formation_energy_with_fermi_level_in_mid_gap_eV": -0.38, "growth_for_these_energies": {"favours_the_defect": "most", "chemical_potentials_from_elements_at_0_K_eV": {"F": -6.44}, "in_equilibrium_with": ["solid La₂NBr₃ (structure by analogy)", "solid La₂NBr from OQMD"]}, "opposite_growth": {"chemical_potentials_from_elements_at_0_K_eV": {"F": -4.95}, "in_equilibrium_with": ["N₂ gas at 1000 K and 1 bar", "solid LaBrF₂ from our own calculations"], "adds_to_formation_energy_eV": 1.49}, "unpaired_electrons": {"+1": 0, "0": 1, "-1": 0}, "capture_of_a_carrier": {"charge_before": 0, "captures": "hole", "zero_phonon_line_eV": 2.31, "relaxation_energy_eV": 0.69, "mean_phonon_energy_meV": 35, "huang_rhys_factor": 19.5, "classical_barrier_to_nonradiative_capture_eV": 0.95, "emission_peak_if_radiative_eV": 1.62, "emission_width_at_300_K_eV": 0.48}}, "ground_state": {"method": "r²SCAN", "program": "our DFT code", "energy_above_hull_meV_per_atom": 0, "magnetic_order": "none"}, "notes_on_the_results": {"notes": ["Aligned by the mean electrostatic potential, HSE06's valence-band top lies 0.42 eV below r²SCAN's, and its conduction-band bottom 0.27 eV above r²SCAN's, whose gap is 3.07 eV with the supercell's settings. Unless it is said below, a deep level stays put while those edges move, so its depth changes by that edge's shift.", "At a charge of +1, its 4 nearest La (at first 2.59 Å away) move about 0.15 Å outwards, its 2 nearest F (at first 2.99 Å away) move about 0.05 Å inwards, and its 2 nearest N (at first 3.01 Å away) move about 0.1 Å inwards. At a charge of 0, with one unpaired electron and 82% of the atoms' spin on four La, its 4 nearest La (at first 2.59 Å away) move about 0.05 Å outwards, its 2 nearest F (at first 2.99 Å away) move by under 0.05 Å on average, and its 2 nearest N (at first 3.01 Å away) move about 0.05 Å inwards. At a charge of −1, its 4 nearest La (at first 2.59 Å away) move about 0.05 Å inwards, its 2 nearest F (at first 2.99 Å away) move about 0.05 Å outwards, and its 2 nearest N (at first 3.01 Å away) move by under 0.05 Å on average.", "At a charge of 0 the defect can capture a hole from the valence-band top, which frees 2.31 eV. The atoms then move, by 3.7 amu^½ Å in mass-weighted distance, and give 0.69 eV to phonons, so the emission peaks at 1.62 eV. Of that relaxation, 0.25 eV is the correction for the cell's size, mostly for the ions' polarisation beyond it. The motion and its forces are only those within the cell. By the forces that set off that motion, the phonons' mean energy is 35 meV, and so the Huang–Rhys factor is 19. That makes the band 0.37 eV wide at half its height in the cold, and 0.48 eV at 300 K. The two states' parabolas cross 0.95 eV up, which is the classical barrier to capture without light. Any error in HSE06's gap passes into these energies. Stiff modes rule the phonons' mean energy, so the Huang–Rhys factor is a lower bound. The hole is taken from its band's edge, though by this method it first traps itself in this crystal, by 0.53 eV, which would lower the zero-phonon line by as much. In our tests in GaN, this method's emission peaks were 0.15 to 0.9 eV too low.", "Much of the conduction-band bottom lies on La, whose 4f levels r²SCAN misplaces, so the defect's levels are less sure than usual.", "Br₂, F₂ and N₂ are taken as no richer than at 1000 K and 1 bar, and all else is at 0 K. With the Fermi level less than 2.26 eV above the valence-band top, or less than 0.41 eV below the conduction-band bottom, its energy is below zero, so it would form until it had pushed the Fermi level back.", "HSE06 often makes so wide a gap too narrow, by a few tenths of an eV or, in the widest, by over 2 eV, so levels may lie further from one edge or both than is given, and one just inside the true gap may be missed. The edges' error also passes into the formation energies of charged states, and of those with a shallow or localised carrier."]}, "run_times": {"this_property": ["Our DFT code, r²SCAN single point (12 atoms, 32 k-points): 9 s on 4 vCPUs (Intel Xeon).", "Our DFT code, HSE06 single point with band energies (12 atoms, 32 k-points, bands at 1 k-point): 82 s on 16 vCPUs (Intel Xeon).", "Our DFT code, r²SCAN single point with band energies (12 atoms, 64 k-points, bands at 4 k-points): 17 s on 4 vCPUs (Intel Xeon).", "Our DFT code, r²SCAN DFPT Γ-point phonons, permittivity and Born charges with their ground state (12 atoms, 32 k-points, further k-points of its own for the field's response): 37 s on 16 vCPUs (Intel Xeon).", "pydefect, finite-size charge corrections, 7 runs: 2 to 3 s each on 4 vCPUs (Intel Xeon), summing to 16 s.", "Its runs, timed or not, include those on the perfect crystal, and any on an element, but not those behind its hull of competing phases."]}}